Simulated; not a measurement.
{"formula": "Mg2B25", "space_group": "P-4n2", "property": "surface energy and work function", "of": {"face": "(0 0 1)", "terminations": ["2 B, with 10 B at 0.16 Å beneath it as cut", "Mg, with 2 B at 0.66 Å beneath it as cut"]}, "method": {"name": "r²SCAN on a slab", "program": "dft", "known_error": "In our r²SCAN tests on four faces of Fe and Ni, work functions were 0.25 to 1.0 eV too low, and Fe's mean surface energy matched measurement; other magnets' are untested."}, "notes": ["The slab was started in the crystal's magnetic order, and no other was tried at the face.", "The surface stress is rough: in our test on one face of a metal, it went from 0.8 to 1.9 N/m with the mesh and the thickness.", "The cut breaks 26.8 B–B (1.68 to 2.05 Å) and 12.2 Mg–B (2.13 to 2.53 Å) bonds per nm², for the two new faces together.", "The slab's two sides differ, so its energy and stress are their means, and any pair of numbers is in the order of the terminations.", "The slab is bare and stoichiometric. A learned potential (PET-OMat) chose its cut and starting positions, from which r²SCAN relaxed it, with its middle held. A reconstruction may have been missed, and no other thickness was tried.", "The remaining notes are on the crystal's structure and ground state.", "r²SCAN can give a metal moments that are too large, or that the real one lacks, and can choose the wrong order."], "caution": "The crystal's structure or ground state is in some doubt; see the notes after the results.", "structure": {"cell": {"a": 9.063, "c": 5.051}, "sites": [["Mg", "2a", 0, 0, 0], ["Mg", "2c", 0, 0.5, 0.25], ["B", "2b", 0, 0, 0.5], ["B", "8i", 0.0773, 0.2407, 0.9149], ["B", "8i", 0.0807, 0.3264, 0.5983], ["B", "8i", 0.0921, 0.7694, 0.0878], ["B", "8i", 0.0997, 0.6921, 0.4154], ["B", "8i", 0.1211, 0.1343, 0.619], ["B", "8i", 0.2371, 0.2527, 0.4156]], "relaxed_in": "r²SCAN", "starting_structure": "a guess, made by putting other elements into another crystal's structure, and relaxing or resizing it with learned potentials", "slab": {"atoms": 162, "thickness_A": 15.2, "surface_cell": {"a": 9.06, "b": 9.06, "gamma": 90.0}}}, "values": {"mean_surface_energy_J_per_m2": 2.94, "work_function_eV": [5.0, 4.32], "mean_tensile_surface_stress_averaged_over_directions_N_per_m": -0.7, "outer_atoms_move_out_from_slab_middle_A": [{"B": -0.23}, {"Mg": 0.1}]}, "ground_state": {"method": "r²SCAN", "program": "dft", "energy_above_hull_meV_per_atom": 0, "magnetic_order": "ferromagnetic", "kind_of_order_is_decided_in_this_method": false}, "notes_on_the_results": {"notes": ["The remaining notes are on the crystal's structure and ground state.", "The magnetic order is undecided, since a rougher run with opposed spins, which are slight within the atomic spheres, ended near or below parallel spins and wasn't followed up."]}, "run_times": {"this_property": ["The learned potential PET-OMat, first guess at the structure, which DFT may not use (54 atoms): 22 s on 4 vCPUs (AMD EPYC).", "The learned potential PET-OMat, screening and relaxations of candidate slabs, 6 runs: from 7 s (at most 96 atoms) to 7.3 min (at most 200 atoms, 6 faces) on 16 vCPUs, summing to 14 min.", "r²SCAN relaxation in a fixed cell, 6 runs (spin-polarised, cell with vacuum): from 4.3 min (162 atoms, 16 k-points, 7 steps) to 13 min (108 atoms, 24 k-points, 14 steps) on 16 vCPUs (AMD EPYC), summing to 52 min.", "r²SCAN single point, 8 runs (spin-polarised): from 1.7 min (54 atoms, 468 k-points) to 7.6 min (108 atoms, 66 k-points, cell with vacuum) on 16 vCPUs (AMD EPYC), summing to 40 min.", "r²SCAN single point with band energies (108 atoms, 66 k-points, bands at 22 k-points, spin-polarised, cell with vacuum): 8.7 min on 16 vCPUs (AMD EPYC).", "Together these used 31 vCPU-hours.", "These runs were for 5 cuts of its faces together."]}}